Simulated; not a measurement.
{"formula": "Ga5P3Se3", "space_group": "Pmm2", "property": "point defect", "of": {"defect": "F on Se's site", "site": ["Se", "1b", 0, 0.5, 0.2591]}, "method": {"name": "DD-RSH-CAM supercell at one k-point, with the atoms held where r²SCAN left them after a search in PBEsol, and corrected for its size", "program": "VASP 6.6.1, with our DFT code for the band gap and the permittivities, and pydefect 0.10.1 for the correction", "known_error": "Seventeen donors' levels were 0.19 eV from measured ones on average, but the six deeper than 0.1 eV were 0.4 off and the worst 1.7."}, "notes": ["Charges from +1 to −1 were calculated, in a supercell of 55 atoms whose images lie 9.5 Å apart. There, at one mean-value k-point, away from Γ, VASP relaxed eleven defect structures with PBEsol, and then, with r²SCAN, the best at each charge that the defect held. A relaxation stops, often at its first step in the second functional, once it is predicted to gain under 4 meV more in the first or 8 meV in the second, and that gain is counted. One that runs out of steps may have up to 50 meV left. The size correction (after Kumagai and Oba) uses a static permittivity of 10.4 to 11.9 by axis. Of two sites it is on the one that is lowest at a charge of +1, by 0.89 eV in PBEsol. Its other charges were started only there, and on another site its levels may differ.", "VASP then ran DD-RSH-CAM on four of the defect's structures and on the perfect cell, with the atoms held. Those are the states that were stable in r²SCAN or might become so, and the hybrid hasn't tested any other charge. The valence-band top is the perfect cell's highest level, moved by r²SCAN's step from its k-point to the true top, and the gap of 1.8 eV is DD-RSH-CAM's by our DFT code. DD-RSH-CAM's share of exact exchange falls from 100% at short range to 12% at long range, which is the inverse of the crystal's electronic permittivity, and is half way between at 0.4 Å.", "Only the nearest neighbours are listed, so longer bonds may be left out."], "caution": "Some of these results are doubtful; see the notes after them.", "structure": {"cell": {"a": 3.86, "b": 11.578, "c": 5.509}, "sites": [["Ga", "1a", 0, 0, 0], ["Ga", "2g", 0, 0.3365, 0.0084], ["Ga", "2h", 0.5, 0.1632, 0.4969], ["P", "1c", 0.5, 0, 0.7516], ["P", "2g", 0, 0.1667, 0.2493], ["Se", "1b", 0, 0.5, 0.2591], ["Se", "2h", 0.5, 0.3412, 0.7306]], "relaxed_in": "r²SCAN", "starting_structure": "a calculated one, made by putting other elements into a structure from the Materials Project or the Crystallography Open Database and relaxing it with the learned potential PET-OMat"}, "values": {"host_band_gap_eV": 1.8, "stable_charges": [1, -1], "further_charges_may_be_stable": true, "transition_levels": [{"charges": "+1/-1", "above_valence_band_eV": 1.31, "below_conduction_band_eV": 0.49}]}, "ground_state": {"method": "r²SCAN", "program": "our DFT code", "energy_above_hull_meV_per_atom": 6, "magnetic_order": "none"}, "notes_on_the_results": {"notes": ["As the Fermi level rises through the gap, the defect's charge goes from +1 to −1. (+1/−1) lies 1.31 eV above the valence-band top and 0.49 eV below the conduction-band bottom. It takes more than one electron at once, but there the charge 0 lies 0.09 eV higher, so near that a negative U isn't shown.", "Counting from the valence-band top, the study from r²SCAN's energies, in HSE06's gap of 1.6 eV, has (+1/0) at 1.03 eV; (0/−1) at 1.03 eV. That puts (+1/0) 0.56 eV and (0/−1) 0.56 eV below HSE06's conduction-band bottom. That study's energy at a charge of 0 isn't plain r²SCAN's, whose self-interaction tends to spread a carrier. The trapped electron's energy is taken from its orbital, as calculated in the same structure without that carrier. Not all of that study's levels are settled.", "At a charge of +1, it has 2 Ga at 2.00 Å, where Se had 2 Ga at 2.34 Å, and lies 1.0 Å off the site. At a charge of −1, it has 2 Ga at 1.82 to 2.52 Å, where Se had 2 Ga at 2.34 Å, and lies 1.0 Å off the site, and one Ga atom has moved 0.7 Å towards the defect's site.", "At a charge of −1, DD-RSH-CAM leaves a force of 0.7 eV/Å, net of any in the perfect cell, on an atom, so that state might gain up to some tenths of an eV by relaxing. With self-interaction taken out, the study in r²SCAN traps an electron 0.56 eV from the conduction-band bottom, at a charge of 0. Methods can differ by half an eV or more on such a carrier, even on one structure.", "The remaining notes are on the crystal's structure and ground state.", "At its size, the gap in r²SCAN is typically 20 to 40% too narrow, by our tests, and can be under half the real one."]}, "run_times": {"this_property": ["Our DFT code, r²SCAN DFPT permittivity and Born charges with their ground state (11 atoms, 100 k-points, 384-point k-mesh for the density and further k-points of its own for the field's response): 65 s on 16 vCPUs (AMD EPYC).", "Our DFT code, RPA@r²SCAN dielectric matrix at one q-point with its ground state (11 atoms, 4 k-points, 1,027 empty bands, 150 eV screening cutoff): 67 s on 16 vCPUs (Intel Xeon).", "Our DFT code, DD-RSH-CAM single point (11 atoms, 64 k-points): 59 s on 16 vCPUs (AMD EPYC).", "Our DFT code, DD-RSH-CAM's screened stand-in single point with band energies (11 atoms, 64 k-points, bands at 4 k-points): 2.5 min on 16 vCPUs (AMD EPYC).", "Our DFT code, r²SCAN single point (11 atoms, 32 k-points): 10 s on 4 vCPUs (AMD EPYC).", "Our DFT code, HSE06 single point with band energies (11 atoms, 64 k-points, bands at 4 k-points): 1.8 min on 16 vCPUs (AMD EPYC).", "Our DFT code, r²SCAN single point with band energies (11 atoms, 72 k-points, bands at 4 k-points): 13 s on 4 vCPUs (AMD EPYC).", "Our DFT code, r²SCAN DFPT Γ-point phonons, permittivity and Born charges with their ground state (11 atoms, 100 k-points, 384-point k-mesh for the density and further k-points of its own for the field's response): 87 s on 16 vCPUs (AMD EPYC).", "pydefect, finite-size charge corrections, 15 runs: 2 to 5 s each on 4 vCPUs (AMD EPYC), summing to 38 s.", "Its runs, timed or not, include those on the perfect crystal, and the semilocal search for the defect's structures."]}}